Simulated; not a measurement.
{"formula": "Ba3Pu2MoO9", "space_group": "Pc", "property": "relaxed structure and formation energy", "method": {"name": "r²SCAN+U (U = 1 eV on Pu and 2.7 eV on Mo)", "program": "dft", "known_error": "On 18 oxides and halides of Np and Pu in our tests, each left out of the fit of its elements' energies, it missed measured formation enthalpies by 0.04 eV per atom on average, but, partly against estimated enthalpies, it put some halides 0.05 to 0.27 too low."}, "notes": ["A learned potential took the relaxation's first steps, and DFT finished it. No distortion of lower symmetry was looked for, except any that an order of spins or orbitals brings, so the crystal may be unstable against one.", "The values with spin–orbit coupling rest on a further run, with no atom moved and the spins started along c. All the others leave it out.", "The hull is built from a list of measured and predicted phases of these elements, in the same method. Most of those were relaxed by a learned potential and then loosely by DFT, which in a few left the potential's cell as it was.", "The energies of the metals with a U, and of O₂, F₂ and Cl₂, each have a shift that is fitted to measured formation enthalpies.", "The density takes Pu's mass number as 244.", "A label such as Ba1 counts that element's sites, in the structure's order.", "The formation energy is relative to bcc Ba, Pu's fitted energy, Mo's fitted energy and O₂'s fitted energy.", "Our list of phases has no other structure of this formula, so none was compared.", "The moments on plutonium are the spins alone, without the orbital moment, which opposes the spin and is usually as large or larger. The real moments on plutonium, and their order, may be quite different, or they may vanish.", "Plutonium has no stable isotope, so this crystal is radioactive.", "The formation energy isn't corrected for spin–orbit coupling.", "The gap in r²SCAN+U may be too narrow, but a U on Mo or W can also open a gap in a crystal that is really a metal.", "r²SCAN+U can choose the wrong magnetic order, or give one to a crystal that really has none.", "With a U, an order of the d orbitals can distort a crystal far more than it really does."], "caution": "Some of these results are doubtful; see the notes after them.", "values": {"formation_energy_eV_per_atom": -3.108, "energy_above_hull_meV_per_atom": 26, "band_gap_eV": 1.24, "gap_is_direct": false, "least_direct_gap_eV": 1.35, "density_g_per_cm3": 7.96, "volume_Å3_per_atom": 15.86, "magnetic_order": "ferrimagnetic", "kind_of_order_is_decided_in_this_method": false, "net_moment_μB_per_formula_unit": 6.0, "band_gap_with_spin_orbit_eV": 1.3, "dimensions_of_bonding": 3, "is_polar": false, "nearest_neighbours_Å": {"Mo–O": 2.02, "Pu–O": 2.2, "Ba–O": 2.79}, "neighbours": {"Ba1, Ba2 and Ba3": "12 O at 2.79 to 3.41 Å [BaO₁₂ cuboctahedron]", "Pu1 and Pu2": "6 O at 2.20 to 2.25 Å [PuO₆ octahedron, angles 87 to 94°]", "Mo": "6 O (3 at 2.02, 1 at 2.03 and 2 at 2.12 Å) [MoO₆ octahedron]", "O1, O2, O4 and O5": "1 Mo at 2.02 to 2.12 Å, 1 Pu at 2.20 to 2.25 Å and 4 Ba at 2.83 to 3.24 Å", "O3 and O9": "1 Mo at 2.02 to 2.03 Å, 1 Pu at 2.24 to 2.25 Å and 4 Ba (2 at 2.84 to 2.85 and 2 at 3.20 to 3.28 Å)", "O6 and O8": "2 Pu at 2.20 Å (160 to 162° apart) and 4 Ba (2 at 2.79 to 2.84 and 2 at 3.26 to 3.41 Å)", "O7": "2 Pu at 2.21 and 2.22 Å (178° apart) and 4 Ba at 2.96 to 3.10 Å"}, "shortest_distances_of_other_pairs_Å": {"Ba–Pu": 3.61, "Ba–Mo": 3.68}, "lowest_mixture_of_other_formulas": [{"formula": "BaPuO3", "space_group": "Pnma", "share_of_atoms": 0.5, "formation_energy_eV_per_atom": -3.381, "structure_is_from": "the Materials Project"}, {"formula": "Ba3Mo2O7", "space_group": "I4/mmm", "share_of_atoms": 0.4, "formation_energy_eV_per_atom": -2.705, "structure_is_by_analogy": true}, {"formula": "PuO2", "space_group": "Fm-3m", "share_of_atoms": 0.1, "formation_energy_eV_per_atom": -3.613, "structure_is_from": "the Materials Project"}], "energy_above_that_mixture_meV_per_atom": 26}, "structure": {"cell": {"a": 7.465, "b": 6.025, "c": 10.583, "beta": 91.15}, "sites": [["Ba", "2a", 0, 0.2454, 0], ["Ba", "2a", 0.3176, 0.2522, 0.6634], ["Ba", "2a", 0.6621, 0.2536, 0.3297], ["Pu", "2a", 0.4846, 0.2504, 0.9975], ["Pu", "2a", 0.8346, 0.2492, 0.6644], ["Mo", "2a", 0.1594, 0.2506, 0.3308], ["O", "2a", 0.0001, 0.2506, 0.4949], ["O", "2a", 0.0239, 0.0163, 0.763], ["O", "2a", 0.2926, 0.4803, 0.8969], ["O", "2a", 0.3182, 0.2492, 0.1664], ["O", "2a", 0.3355, 0.0446, 0.4185], ["O", "2a", 0.6304, 0.458, 0.5701], ["O", "2a", 0.6613, 0.2552, 0.8323], ["O", "2a", 0.6906, 0.0468, 0.0945], ["O", "2a", 0.9804, 0.4531, 0.2416]], "relaxed_in": "r²SCAN+U (U = 1 eV on Pu and 2.7 eV on Mo)", "before_relaxation": {"source": "a calculated one from the Alexandria database", "space_group": "P-3m1", "cell": {"a": 6.108, "c": 7.511}, "sites": [["Ba", "1a", 0, 0, 0], ["Ba", "2d", "1/3", "2/3", 0.3431], ["Pu", "2d", "1/3", "2/3", 0.8276], ["Mo", "1b", 0, 0, 0.5], ["O", "3e", 0.5, 0, 0], ["O", "6i", 0.165, 0.835, 0.664]]}}, "notes_on_the_results": {"notes": ["The crystal's structure is within 0.1 Å of space group P2_1/c.", "The crystal's relaxation began in space group P-3m1 with 15 atoms in the primitive cell, and didn't keep that symmetry.", "Through their 12 O, Ba1 and Ba2 each share faces with 6 Ba, 5 Pu and 3 Mo, and corners with 12 Ba. Through its 12 O, Ba3 shares faces with 6 Ba, 6 Pu and 2 Mo, and corners with 12 Ba. Through its 6 O, each Pu shares faces with 8 Ba, and corners with 3 Pu (Pu–O–Pu 160 to 178°) and 3 Mo. Through its 6 O, Mo shares faces with 8 Ba, and corners with 6 Pu.", "The magnetic order is undecided, since the lowest states are too close to rank with confidence.", "The gap depends on the order: in r²SCAN+U and on the same k-points, another state, with opposed spins and no net moment, has a gap that is 0.14 eV wider.", "Occupations of the f and d shells' natural orbitals, out of 1 for each spin, with U = 2.7 eV on Mo and 1 eV on Pu: Pu1, majority 0.99 × 3, 0.98, 0.17, 0.16, 0.13 and minority 0.13, 0.12, 0.11, 0.05 × 3, 0.00; Pu2, majority 0.99 × 3, 0.98, 0.17, 0.16, 0.13 and minority 0.12 × 2, 0.11, 0.05 × 3, 0.00; Mo, majority 0.97 × 2, 0.38, 0.33, 0.27 and minority 0.33, 0.31, 0.23, 0.17 × 2. These 5f orbitals are found without spin–orbit coupling, which would mix them, so the real states are combinations of them.", "The electrons with a U may settle in several states, and this is the lowest that a search found in this cell. The orbitals with a U have less symmetry than the starting structure, and the atoms were free to follow.", "The band gap runs from the top of the valence bands at the zone-boundary point k = (0.5, 0, 0) in the minority spin to the bottom of the conduction bands at Γ in the other. The least direct gap within one spin lies at the zone-boundary point k = (0.5, 0, 0). Here k is in the reciprocal axes of the conventional cell."]}, "run_times": {"relaxation_and_ground_state": ["The learned potential PET-OMat, first guess at the structure, which DFT may not use (15 atoms): 9 s on 4 vCPUs (Intel Xeon).", "r²SCAN+U single point, 8 runs (15 atoms, 36 k-points, spin-polarised): 57 s to 8.8 min each on 4 vCPUs (Intel Xeon), summing to 31 min.", "r²SCAN+U single point, 51 runs (spin-polarised): from 19 s (15 atoms, 48 k-points, light settings) to 2.7 min (30 atoms, 24 k-points, light settings) on 16 vCPUs, summing to 59 min.", "r²SCAN+U search for the lowest filling of the orbitals, 3 runs (spin-polarised, light settings): from 8.1 min (30 atoms, 6 k-points) to 33 min (15 atoms, 16 k-points) on 4 vCPUs (Intel Xeon), summing to 52 min.", "r²SCAN+U relaxation, 13 runs (spin-polarised): from 3.7 min (15 atoms, 48 k-points, 2 steps) to 72 min (15 atoms, 48 k-points, 27 steps) on 16 vCPUs (Intel Xeon), summing to 6.6 h.", "r²SCAN+U relaxation (30 atoms, 90 k-points, spin-polarised, 2 steps): 18 min on 32 vCPUs (Intel Xeon).", "r²SCAN+U relaxation, with its SCF unconverged, 4 runs (spin-polarised): from 5.8 min (30 atoms, 18 k-points) to 26 min (15 atoms, 48 k-points, 29 steps) on 16 vCPUs (Intel Xeon), summing to 54 min.", "r²SCAN+U relaxation, unconverged, 2 runs (spin-polarised, 30 steps): 50 min (15 atoms, 48 k-points) and 54 min (30 atoms, 18 k-points) on 16 vCPUs (Intel Xeon).", "r²SCAN+U single point with band energies, 4 runs (30 atoms, spin-polarised): from 1.8 min (12 k-points, bands at 18 k-points) to 7.8 min (90 k-points, bands at 81 k-points) on 16 vCPUs (Intel Xeon), summing to 23 min.", "r²SCAN+U+SOC single point with band energies (30 atoms, 12 k-points, bands at 18 k-points): 59 min on 16 vCPUs (Intel Xeon).", "Together these used 201 vCPU-hours."]}}